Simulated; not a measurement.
{"material": "amorphous SiO₂/largely crystalline HfO₂ with an oxide layer of 50% Mg and 50% Th", "family": "dipole layers between amorphous silica and largely crystalline hafnia", "design": {"dopant": "Th", "codopant": "Mg", "share": 50}, "added_cations_1e14_per_cm2": {"Mg": 3.63, "Th": 3.63}, "method": "Learned potentials made this structure. NEP89 quenched the two films, and PET-MAD relaxed them, and then, with every mass set to 25 u, melted the middle of the stack at 5000 K, held it at 3200 K for 4.5 ps, cooled it to 1400 K in 9 ps and then to 100 K, and relaxed it. r²SCAN at 500 eV (PAW, Γ point, dipole correction) then relaxed it for up to 12 steps, towards 0.12 eV/Å. Atoms tagged 0 stayed where the potentials put them, and those tagged 2 moved as one body. The undoped stacks' and crystalline oxides' values were calculated beforehand in the DFT code, with the same PAW files. A threshold shift is the vacuum step of a blank, which is the same stack with a layer of HfO₂, less this stack's.", "check_against_measurements": "This method missed its check: for six elements, differences between mean shifts were 0.32 V off, where 0.25 was allowed and predicting no change gives 0.44. That supports a large change's direction, and not its size. The other quantities are unchecked. No measured shift was compared for Th.", "limits": "There is no silicon channel, gate metal or fixed charge, and the layer was put at the interface by hand. The potentials have no explicit long-range electrostatics. PET-MAD's energies favour large dipoles more than r²SCAN's do, so it probably exaggerates differences between layers. The slab's free faces can set its gap. The melt's height is fixed by an assumed volume for each oxide, which the added thickness mostly repeats.", "note": "This is one small glass. Its step scatters from glass to glass by 0.6 to 1.2 V, depending on the layer, so only the mean of many is a prediction. A state's shares are as the DFT code divides it among the atoms, and another division would give other shares.", "zero_of_the_shifts": "The blank only adds HfO₂ to HfO₂, which should shift nothing, yet its vacuum step lies 0.26 ± 0.05 V from that of the stack with no layer, for an unknown cause. So the zero of these shifts is unsure by about that much, and those from the blank were mostly more negative than the measured ones.", "threshold_shift_of_all_cells_V": {"mean": -0.279, "standard_error": 0.066, "cells": 128, "mean_from_the_stack_with_no_layer": -0.014}, "r2SCAN": {"vacuum_step_hafnia_less_silica_eV": -2.081, "slab_gap_eV": 3.657, "highest_filled_state_shares": {"O": 0.95, "Si": 0.04, "Hf": 0.0, "Mg": 0.01, "Th": 0.0}, "lowest_empty_state_shares": {"O": 0.39, "Si": 0.0, "Hf": 0.61, "Mg": 0.0, "Th": 0.0}, "threshold_shift_V": 0.979, "largest_force_left_eV_per_angstrom": 0.11, "dopants": {"Mg": {"effective_coordination_number": 4.26, "oxygen_bond_angstrom": 2.027, "share_of_its_oxygens_on_Si": 0.31, "share_of_its_oxygens_on_Hf": 0.56}, "Th": {"effective_coordination_number": 5.24, "oxygen_bond_angstrom": 2.317, "share_of_its_oxygens_on_Si": 0.48, "share_of_its_oxygens_on_Hf": 0.57}}, "Si_O_Si_bridges": 41, "oxygens_on_one_Si": 14, "O_O_bonds": 0}, "structure_from_the_learned_potentials": {"cell_angstrom": [10.5, 10.5, 29.0], "elements": "O Si O Si O O Si Si O Si O Si O O O O Si O O O O Si Si O O O Si O O O O O Si O O O O Si O O O O Si O O Si Si Si O O O Si O O Si O O O O O O Si Si O O O O O Si Si Si Si O O O O O Hf O Hf O Hf O O O O Hf O O O Hf O O O Hf Hf O O O O O Hf O O O Hf O O O O O Hf Hf Hf Hf Hf Hf O O Hf O O O O Hf Hf O Hf O O Hf O Hf O O O O Hf Hf Hf O O O O Mg Mg O Th O O O O O Th Mg O Th O O Mg Th O O O", "tags": "11000111100000111010100001100110101010001001010000001100100111111111110012121112111122121221121111122122122212211212212221221212222211112212121111111111111111111111", "positions_angstrom": [[0.297, 0.769, 15.078], [6.182, 2.387, 11.194], [5.775, 4.204, 5.601], [0.482, 7.724, 6.244], [7.397, 4.171, 7.611], [2.955, 3.535, 9.916], [7.139, 10.158, 11.584], [1.38, 10.102, 14.746], [6.986, 1.21, 11.98], [7.151, 4.893, 6.164], [1.87, 5.605, 8.48], [2.647, 4.184, 8.49], [4.549, 8.046, 6.502], [10.038, 4.964, 7.476], [6.821, 2.583, 9.704], [6.812, 5.382, 10.558], [6.268, 6.718, 9.908], [0.224, 9.252, 5.7], [7.598, 7.668, 9.762], [6.677, 8.81, 7.615], [4.601, 1.994, 11.152], [1.114, 0.074, 6.153], [10.056, 5.0, 5.845], [2.691, 8.866, 8.405], [0.391, 0.531, 7.521], [0.878, 4.462, 12.466], [6.676, 2.549, 15.746], [0.072, 7.45, 7.82], [1.223, 1.496, 5.371], [10.369, 5.88, 10.084], [10.221, 1.485, 12.429], [8.544, 4.627, 5.34], [2.537, 9.716, 9.809], [0.797, 4.043, 5.364], [1.85, 1.831, 11.385], [3.434, 2.932, 5.656], [6.868, 10.108, 9.995], [5.918, 7.465, 7.133], [4.088, 4.281, 7.755], [10.306, 6.548, 5.362], [3.959, 7.961, 13.256], [8.363, 1.619, 7.706], [0.286, 5.98, 8.5], [10.425, 3.356, 10.336], [2.669, 10.062, 6.206], [7.295, 4.963, 12.054], [9.507, 0.617, 8.328], [7.537, 9.067, 8.961], [5.611, 6.534, 8.426], [2.092, 7.518, 6.192], [8.942, 9.605, 8.433], [4.738, 3.371, 6.558], [8.888, 4.747, 11.982], [9.898, 0.996, 9.861], [7.131, 2.637, 8.095], [1.788, 3.089, 7.618], [7.022, 5.926, 13.304], [5.706, 2.26, 7.329], [6.842, 6.506, 6.196], [2.746, 0.526, 14.409], [3.703, 9.363, 10.914], [0.201, 1.886, 10.943], [4.609, 8.498, 11.904], [5.227, 7.342, 10.957], [7.113, 4.077, 15.649], [1.135, 9.569, 10.517], [5.904, 9.442, 12.442], [2.987, 0.776, 9.38], [3.164, 2.005, 10.408], [10.326, 4.703, 11.249], [1.808, 2.898, 5.98], [3.081, 8.616, 6.84], [0.256, 0.359, 17.919], [1.981, 9.023, 23.656], [5.255, 2.714, 19.604], [5.481, 9.021, 23.652], [9.014, 8.021, 19.905], [0.248, 6.921, 19.588], [7.286, 8.318, 17.988], [3.732, 2.623, 23.218], [1.966, 0.2, 19.937], [3.684, 1.477, 19.552], [3.897, 5.23, 17.983], [2.002, 8.035, 19.653], [3.734, 4.093, 21.827], [7.233, 4.092, 21.836], [5.674, 4.249, 18.322], [1.99, 6.58, 23.6], [2.006, 5.545, 20.017], [0.23, 4.096, 21.839], [7.23, 2.619, 23.222], [3.572, 0.492, 17.746], [5.42, 6.517, 15.833], [8.98, 6.579, 23.607], [3.684, 6.723, 19.484], [0.337, 1.578, 19.484], [5.398, 0.146, 19.894], [5.418, 7.943, 19.666], [5.271, 9.771, 15.975], [1.984, 3.772, 23.648], [7.235, 1.367, 21.636], [5.602, 9.35, 18.135], [3.739, 6.621, 21.642], [0.223, 1.37, 21.641], [9.029, 5.886, 16.226], [5.484, 5.21, 22.124], [0.228, 9.341, 21.842], [7.234, 6.619, 21.645], [7.156, 0.267, 17.995], [3.73, 9.341, 21.835], [8.979, 3.77, 23.656], [8.925, 4.668, 17.922], [4.088, 1.188, 15.818], [3.732, 7.872, 23.228], [1.86, 9.405, 18.145], [0.231, 7.875, 23.235], [8.981, 5.211, 22.132], [7.767, 8.181, 15.085], [5.482, 1.327, 23.588], [7.231, 7.871, 23.232], [3.73, 1.366, 21.636], [8.98, 0.598, 19.94], [7.233, 9.339, 21.838], [5.482, 6.577, 23.601], [7.263, 6.165, 15.254], [0.229, 2.623, 23.226], [10.135, 2.965, 18.18], [5.482, 10.455, 22.119], [0.233, 6.622, 21.65], [8.979, 9.022, 23.66], [1.979, 10.458, 22.125], [5.478, 3.769, 23.648], [7.259, 6.988, 19.549], [8.003, 1.569, 15.796], [2.141, 2.675, 19.12], [7.086, 5.663, 17.971], [1.979, 1.331, 23.592], [8.979, 10.459, 22.126], [7.092, 1.497, 19.496], [1.984, 5.212, 22.126], [0.293, 3.428, 15.672], [8.977, 1.328, 23.599], [6.434, 3.6, 12.22], [5.498, 5.426, 20.014], [9.908, 1.762, 16.484], [10.448, 9.714, 12.034], [2.947, 2.848, 15.684], [7.212, 10.092, 14.631], [1.945, 6.142, 15.918], [0.268, 5.63, 18.009], [8.97, 5.449, 19.85], [7.56, 3.203, 18.566], [5.76, 1.642, 14.677], [1.225, 2.692, 13.868], [8.949, 9.46, 18.503], [5.476, 2.558, 16.921], [1.889, 4.198, 17.264], [0.16, 8.251, 17.88], [3.695, 8.224, 17.807], [0.174, 6.909, 16.382], [3.621, 7.562, 15.42], [8.445, 9.626, 12.336], [1.902, 9.229, 16.049], [0.866, 9.113, 13.632]]}, "structure_after_r2SCAN": {"cell_angstrom": [10.5, 10.5, 29.0], "elements": "O Si O Si O O Si Si O Si O Si O O O O Si O O O O Si Si O O O Si O O O O O Si O O O O Si O O O O Si O O Si Si Si O O O Si O O Si O O O O O O Si Si O O O O O Si Si Si Si O O O O O Hf O Hf O Hf O O O O Hf O O O Hf O O O Hf Hf O O O O O Hf O O O Hf O O O O O Hf Hf Hf Hf Hf Hf O O Hf O O O O Hf Hf O Hf O O Hf O Hf O O O O Hf Hf Hf O O O O Mg Mg O Th O O O O O Th Mg O Th O O Mg Th O O O", "tags": "11000111100000111010100001100110101010001001010000001100100111111111110012121112111122121221121111122122122212211212212221221212222211112212121111111111111111111111", "positions_angstrom": [[-0.059, 0.873, 14.925], [6.136, 2.367, 11.179], [5.775, 4.204, 5.601], [0.482, 7.724, 6.244], [7.397, 4.171, 7.611], [2.944, 3.56, 9.925], [7.097, 10.136, 11.528], [1.066, 10.266, 14.601], [6.874, 1.166, 12.005], [7.151, 4.893, 6.164], [1.87, 5.605, 8.48], [2.647, 4.184, 8.49], [4.549, 8.046, 6.502], [10.038, 4.964, 7.476], [6.817, 2.559, 9.709], [6.789, 5.354, 10.496], [6.245, 6.713, 9.899], [0.224, 9.252, 5.7], [7.562, 7.687, 9.795], [6.677, 8.81, 7.615], [4.552, 1.994, 11.135], [1.114, 0.074, 6.153], [10.056, 5.0, 5.845], [2.691, 8.866, 8.405], [0.391, 0.531, 7.521], [0.845, 4.634, 12.391], [6.275, 2.682, 15.562], [0.072, 7.45, 7.82], [1.223, 1.496, 5.371], [10.308, 5.96, 10.06], [10.088, 1.656, 12.358], [8.544, 4.627, 5.34], [2.517, 9.749, 9.767], [0.797, 4.043, 5.364], [1.773, 1.87, 11.342], [3.434, 2.932, 5.656], [6.834, 10.14, 9.94], [5.918, 7.465, 7.133], [4.088, 4.281, 7.755], [10.306, 6.548, 5.362], [3.798, 7.996, 13.122], [8.363, 1.619, 7.706], [0.286, 5.98, 8.5], [10.397, 3.442, 10.273], [2.669, 10.062, 6.206], [7.242, 4.96, 11.997], [9.507, 0.617, 8.328], [7.537, 9.067, 8.961], [5.611, 6.534, 8.426], [2.092, 7.518, 6.192], [8.942, 9.605, 8.433], [4.738, 3.371, 6.558], [8.838, 4.758, 11.966], [9.878, 1.024, 9.849], [7.131, 2.637, 8.095], [1.788, 3.089, 7.618], [6.876, 6.004, 13.154], [5.706, 2.26, 7.329], [6.842, 6.506, 6.196], [2.395, 0.722, 14.219], [3.723, 9.426, 10.825], [0.147, 1.974, 10.889], [4.545, 8.487, 11.812], [5.147, 7.293, 10.915], [6.634, 4.229, 15.5], [1.12, 9.578, 10.47], [5.856, 9.385, 12.361], [2.928, 0.818, 9.342], [3.112, 2.021, 10.395], [10.267, 4.783, 11.201], [1.808, 2.898, 5.98], [3.081, 8.616, 6.84], [-0.185, 0.507, 17.721], [1.499, 9.182, 23.441], [4.772, 2.882, 19.37], [4.999, 9.18, 23.437], [8.548, 8.18, 19.676], [-0.227, 7.09, 19.379], [6.791, 8.477, 17.802], [3.25, 2.783, 23.003], [1.503, 0.344, 19.742], [3.225, 1.645, 19.364], [3.462, 5.396, 17.761], [1.531, 8.178, 19.476], [3.252, 4.252, 21.612], [6.751, 4.251, 21.621], [5.232, 4.409, 18.078], [1.508, 6.739, 23.385], [1.552, 5.676, 19.788], [-0.251, 4.255, 21.624], [6.748, 2.778, 23.007], [3.216, 0.596, 17.606], [4.998, 6.686, 15.59], [8.498, 6.738, 23.392], [3.229, 6.869, 19.272], [-0.134, 1.712, 19.28], [4.942, 0.305, 19.712], [4.948, 8.105, 19.502], [4.834, 9.882, 15.79], [1.503, 3.931, 23.433], [6.753, 1.526, 21.421], [5.096, 9.496, 17.973], [3.257, 6.78, 21.427], [-0.258, 1.529, 21.426], [8.614, 5.932, 16.029], [5.002, 5.37, 21.909], [-0.253, 9.501, 21.627], [6.752, 6.779, 21.43], [6.662, 0.421, 17.764], [3.248, 9.5, 21.62], [8.497, 3.93, 23.441], [8.47, 4.794, 17.752], [3.715, 1.3, 15.686], [3.25, 8.031, 23.014], [1.414, 9.554, 17.979], [-0.251, 8.034, 23.02], [8.499, 5.37, 21.917], [7.489, 8.303, 15.012], [5.0, 1.486, 23.373], [6.749, 8.031, 23.017], [3.248, 1.526, 21.421], [8.497, 0.736, 19.722], [6.751, 9.498, 21.622], [5.001, 6.736, 23.386], [6.866, 6.317, 15.097], [-0.252, 2.782, 23.011], [9.658, 3.107, 18.029], [5.0, 10.614, 21.904], [-0.249, 6.781, 21.435], [8.497, 9.182, 23.445], [1.498, 10.618, 21.91], [4.997, 3.928, 23.434], [6.786, 7.138, 19.338], [7.626, 1.746, 15.626], [1.669, 2.796, 18.906], [6.645, 5.832, 17.743], [1.497, 1.49, 23.378], [8.498, 10.618, 21.91], [6.612, 1.644, 19.272], [1.502, 5.371, 21.911], [-0.055, 3.554, 15.561], [8.495, 1.488, 23.384], [6.41, 3.585, 12.199], [5.048, 5.578, 19.79], [9.525, 1.904, 16.291], [10.35, 9.666, 11.897], [2.586, 2.983, 15.625], [6.813, 10.194, 14.57], [1.47, 6.301, 15.751], [-0.213, 5.789, 17.838], [8.488, 5.606, 19.672], [7.093, 3.372, 18.416], [5.363, 1.759, 14.51], [0.99, 2.833, 13.787], [8.468, 9.61, 18.279], [5.094, 2.649, 16.753], [1.444, 4.385, 17.137], [-0.279, 8.415, 17.649], [3.243, 8.332, 17.638], [-0.316, 7.045, 16.17], [3.16, 7.684, 15.227], [8.415, 9.609, 12.216], [1.628, 9.485, 15.933], [0.691, 9.141, 13.56]]}, "run_times": ["melt and quench of 2 cells with the learned potential PET-MAD, 64 runs (164 atoms): 2,047 to 6,307 s each on 4 vCPUs (AMD EPYC, Intel Xeon).", "r²SCAN relaxation, 128 runs (164 atoms): 174 to 1,179 s each on 16 vCPUs (AMD EPYC, Intel Xeon).", "HSE06 single point, 4 runs (164 atoms): 700 to 747 s each on 16 vCPUs (AMD EPYC)."]}